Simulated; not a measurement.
{"material": "RuB₂ on InP(110)", "family": "metallic compounds on III–V and II–VI semiconductors", "design": {"semiconductor": "InP", "face": "(110)", "contact": "RuB2"}, "name": "RuB₂ on InP(110)", "semiconductor": "InP", "semiconductor_face": "(110)", "contact": "RuB2", "contact_structure": "relaxed from COD 1510818", "contact_space_group": "Pmmn", "spin": "none, so any magnetic order is left out", "terminating_element": null, "segregated_element": null, "method": "Periodic cells of alternating semiconductor and contact, each with two interfaces and its own orientation of the contact, which takes the strain. The learned potential PET-MAD chose each cell's endings and arrangement. Our DFT code then relaxed all but the semiconductor's middle in r²SCAN (PAW, 480 eV). A barrier joins r²SCAN's Fermi level to the bulk's HSE06 band edges through the electrostatic potential in that middle, with spin–orbit coupling in the valence edge. It and the interface energy are means of the cell's two interfaces. The interface energy is against the bulk semiconductor and the strained contact, whose strain energy is the learned potential's, at the chemical potentials given, which are in the middle of any range that is left free, and against the pure element for any added atoms. That with no reservoir has each cell at the potentials that favour it least, of those that the two crystals allow. A relaxation has settled once its forces are under 0.12 eV/Å and the next step promises under 0.03 eV, or once they are under 0.35 eV/Å and two steps have gained under 0.03 eV.", "check_against_measurements": {"summary": "This method failed its comparison with measurements on such contacts. Against 47 published barriers of cleanly laid contacts on III–V crystals, nearly all pure metals and two on an antimony-covered face, it was 0.30 eV off (root mean square), and 0.19 eV too low on average. The difference between two contacts on one crystal was 0.22 eV off, which is worse than the 0.17 eV of predicting none, though the difference between two semiconductors under one metal did beat that. These compounds, the ordered alloys and interface energies are unchecked. So these values are this method's, and aren't known to be a real contact's.", "properties": {}}, "notes": ["every interface is clean and at 0 K; the search lets the outer 3 to 4 Å of each crystal mix, which for a reactive metal can take up most or all of the contact, as that may be only 11 Å thick", "the search is short and can miss the lowest arrangement, and the barriers have no image lowering or band bending", "the k-mesh is shifted to leave out the zone's centre, so states at a band's very edge aren't sampled; a negative barrier means that the Fermi level lies in the band, and its size is rough", "VASP supplied the band edges' small steps from the k-mesh to the true extrema, and the spin–orbit shift"], "caution": "Some of these results are doubtful; see the notes after them.", "electron_barrier_eV": 0.13, "hole_barrier_eV": 1.21, "hse06_band_gap_eV": 1.34, "interface_energy_J_per_m2": 1.03, "interface_energy_with_no_reservoir_J_per_m2": 1.51, "values_are": "means over the cells", "cells_without_a_result": 0, "barrier_standard_error_eV": 0.1, "barrier_standard_error_is": "from the 0.14 eV by which such a contact's cells usually scatter", "chemical_potentials_against_the_elements_eV": {"In": -0.38, "P": -0.38, "Ru": -0.47, "B": -0.23}, "cells": [{"contact_face": "(010)", "contact_strains_percent": [3.4, 2.9], "area_angstrom2": 49.3, "formula": "B40In24P24Ru28", "electron_barrier_eV": 0.22, "hole_barrier_eV": 1.12, "interface_energy_J_per_m2": 0.71, "k_mesh": [4, 4, 1], "largest_force_eV_per_angstrom": 0.101, "relaxation_settled": true, "thickest_mixed_layer_angstrom": 0.0, "contact_atoms": 68, "contact_atoms_over_3.6_angstrom_from_the_semiconductors": 40, "structure_from_the_learned_potential": {"lattice_angstrom": [[4.174, 5.904, 0.0], [-4.174, 5.904, 0.0], [-3.124, -1.485, 38.335]], "species": ["B", "B", "B", "B", "Ru", "Ru", "Ru", "Ru", "B", "B", "B", "B", "B", "B", "B", "B", "Ru", "Ru", "Ru", "Ru", "Ru", "Ru", "In", "In", "P", "P", "P", "P", "In", "In", "In", "In", "P", "P", "In", "In", "P", "P", "In", "In", "P", "P", "In", "In", "P", "P", "In", "In", "P", "P", "In", "In", "P", "P", "In", "In", "P", "P", "P", "P", "In", "In", "In", "In", "P", "P", "P", "P", "In", "In", "Ru", "Ru", "Ru", "Ru", "Ru", "Ru", "B", "B", "B", "B", "B", "B", "B", "B", "Ru", "Ru", "Ru", "Ru", "B", "B", "B", "B", "B", "B", "B", "B", "Ru", "Ru", "Ru", "Ru", "B", "B", "B", "B", "B", "B", "B", "B", "Ru", "Ru", "Ru", "Ru", "B", "B", "B", "B"], "cartesian_positions_angstrom": [[1.065, 1.963, -16.662], [1.065, 7.866, -16.661], [1.052, 4.917, -16.655], [-3.123, 4.917, -16.655], [-0.926, 7.866, -15.805], [-0.926, 1.963, -15.805], [-0.956, 4.92, -15.766], [3.219, 4.92, -15.766], [1.063, 1.963, -14.825], [1.063, 7.866, -14.824], [-3.129, 4.92, -14.815], [1.045, 4.92, -14.815], [-0.035, 3.431, -14.332], [-0.034, 0.504, -14.33], [-0.034, 6.408, -14.33], [-0.034, 9.335, -14.332], [2.041, 3.463, -13.598], [-2.133, 3.465, -13.597], [-2.135, 6.35, -13.584], [2.039, 6.349, -13.584], [0.007, 1.955, -12.668], [0.008, 7.86, -12.668], [0.039, 4.971, -12.015], [0.042, 10.875, -12.014], [-2.081, 7.907, -11.713], [2.094, 7.906, -11.713], [0.006, 4.447, -9.411], [0.006, 10.35, -9.411], [2.091, 2.975, -9.305], [2.091, 8.878, -9.304], [0.004, 5.895, -7.319], [0.005, 11.799, -7.319], [-2.082, 7.354, -7.284], [2.093, 7.354, -7.283], [-2.087, 8.855, -5.218], [-2.087, 2.952, -5.218], [0.0, 10.331, -5.218], [0.0, 4.428, -5.218], [-4.174, 5.904, -3.131], [0.0, 5.904, -3.131], [-2.087, 7.38, -3.131], [2.087, 7.38, -3.131], [-2.087, 8.855, -1.044], [-2.087, 2.952, -1.044], [0.0, 10.331, -1.044], [0.0, 4.428, -1.044], [-4.174, 5.904, 1.044], [0.0, 5.904, 1.044], [-2.087, 7.38, 1.044], [2.087, 7.38, 1.044], [-2.087, 8.855, 3.131], [-2.087, 2.952, 3.131], [0.0, 10.331, 3.131], [0.0, 4.428, 3.131], [-4.174, 5.904, 5.218], [0.0, 5.904, 5.218], [-2.087, 7.38, 5.218], [2.087, 7.38, 5.218], [-0.006, 10.303, 7.283], [-0.006, 4.4, 7.283], [2.079, 8.845, 7.319], [-2.095, 8.846, 7.319], [4.17, 5.916, 9.308], [-0.004, 5.916, 9.308], [-2.091, 7.39, 9.406], [2.084, 7.39, 9.406], [-0.006, 10.85, 11.713], [-0.006, 4.947, 11.713], [-2.129, 7.917, 12.01], [2.047, 7.916, 12.01], [2.083, 4.903, 12.662], [-2.092, 4.903, 12.662], [0.049, 9.296, 13.58], [0.049, 3.393, 13.58], [0.047, 0.507, 13.591], [0.047, 6.41, 13.591], [-2.051, 6.378, 14.323], [2.123, 6.378, 14.323], [2.122, 3.446, 14.325], [-2.053, 3.446, 14.325], [1.044, 7.862, 14.807], [1.044, 1.959, 14.807], [-3.146, 4.908, 14.816], [1.029, 4.908, 14.816], [-1.133, 7.86, 15.758], [-1.133, 1.956, 15.758], [3.013, 4.904, 15.8], [-1.162, 4.904, 15.8], [1.034, 7.857, 16.648], [1.034, 1.953, 16.648], [1.021, 4.906, 16.656], [-3.154, 4.906, 16.656], [-2.038, 6.384, 17.125], [2.135, 3.432, 17.124], [2.136, 6.384, 17.125], [-2.039, 3.432, 17.124], [0.132, 0.487, 18.025], [0.131, 3.427, 18.023], [0.132, 6.39, 18.025], [0.131, 9.331, 18.023], [-2.042, 6.385, 18.934], [2.133, 3.431, 18.931], [2.132, 6.385, 18.934], [-2.042, 3.431, 18.931], [1.005, 1.957, 19.398], [1.005, 4.907, 19.392], [1.005, 7.861, 19.398], [-3.17, 4.907, 19.392], [-1.17, 7.864, 20.305], [3.005, 4.9, 20.301], [-1.17, 1.96, 20.305], [-1.17, 4.9, 20.301], [0.999, 1.954, 21.204], [0.998, 4.905, 21.201], [0.999, 7.857, 21.204], [-3.176, 4.905, 21.201]]}, "structure_relaxed_in_r2scan": {"lattice_angstrom": [[4.174, 5.904, 0.0], [-4.174, 5.904, 0.0], [-3.126, -1.486, 38.288]], "species": ["B", "B", "B", "B", "Ru", "Ru", "Ru", "Ru", "B", "B", "B", "B", "B", "B", "B", "B", "Ru", "Ru", "Ru", "Ru", "Ru", "Ru", "In", "In", "P", "P", "P", "P", "In", "In", "In", "In", "P", "P", "In", "In", "P", "P", "In", "In", "P", "P", "In", "In", "P", "P", "In", "In", "P", "P", "In", "In", "P", "P", "In", "In", "P", "P", "P", "P", "In", "In", "In", "In", "P", "P", "P", "P", "In", "In", "Ru", "Ru", "Ru", "Ru", "Ru", "Ru", "B", "B", "B", "B", "B", "B", "B", "B", "Ru", "Ru", "Ru", "Ru", "B", "B", "B", "B", "B", "B", "B", "B", "Ru", "Ru", "Ru", "Ru", "B", "B", "B", "B", "B", "B", "B", "B", "Ru", "Ru", "Ru", "Ru", "B", "B", "B", "B"], "cartesian_positions_angstrom": [[1.084, 1.967, -16.608], [1.084, 7.871, -16.607], [1.056, 4.92, -16.615], [-3.119, 4.92, -16.615], [-0.901, 7.874, -15.742], [-0.901, 1.97, -15.742], [-0.97, 4.923, -15.759], [3.204, 4.924, -15.759], [1.081, 1.968, -14.777], [1.081, 7.871, -14.777], [-3.15, 4.922, -14.805], [1.025, 4.922, -14.805], [-0.028, 3.441, -14.304], [-0.028, 0.495, -14.306], [-0.028, 6.399, -14.306], [-0.028, 9.344, -14.304], [2.034, 3.494, -13.56], [-2.14, 3.494, -13.56], [-2.141, 6.332, -13.545], [2.033, 6.332, -13.545], [-0.007, 1.956, -12.695], [-0.007, 7.86, -12.695], [-0.046, 4.967, -11.998], [-0.046, 10.87, -11.998], [-2.109, 7.912, -11.728], [2.065, 7.912, -11.728], [0.022, 4.432, -9.44], [0.022, 10.336, -9.44], [2.106, 2.951, -9.309], [2.106, 8.855, -9.309], [0.014, 5.886, -7.336], [0.014, 11.79, -7.336], [-2.074, 7.351, -7.28], [2.1, 7.351, -7.279], [-2.087, 8.855, -5.218], [-2.087, 2.952, -5.218], [0.0, 10.331, -5.218], [0.0, 4.428, -5.218], [-4.174, 5.904, -3.131], [0.0, 5.904, -3.131], [-2.087, 7.38, -3.131], [2.087, 7.38, -3.131], [-2.087, 8.855, -1.044], [-2.087, 2.952, -1.044], [0.0, 10.331, -1.044], [0.0, 4.428, -1.044], [-4.174, 5.904, 1.044], [0.0, 5.904, 1.044], [-2.087, 7.38, 1.044], [2.087, 7.38, 1.044], [-2.087, 8.855, 3.131], [-2.087, 2.952, 3.131], [0.0, 10.331, 3.131], [0.0, 4.428, 3.131], [-4.174, 5.904, 5.218], [0.0, 5.904, 5.218], [-2.087, 7.38, 5.218], [2.087, 7.38, 5.218], [-0.014, 10.3, 7.28], [-0.014, 4.397, 7.28], [2.073, 8.836, 7.338], [-2.101, 8.836, 7.338], [4.156, 5.898, 9.312], [-0.019, 5.898, 9.312], [-2.11, 7.38, 9.442], [2.065, 7.38, 9.442], [0.021, 10.856, 11.73], [0.021, 4.953, 11.73], [-2.04, 7.91, 12.003], [2.134, 7.91, 12.003], [2.094, 4.899, 12.694], [-2.08, 4.899, 12.694], [0.055, 9.279, 13.552], [0.055, 3.375, 13.552], [0.051, 0.528, 13.569], [0.051, 6.432, 13.569], [-2.059, 6.381, 14.311], [2.115, 6.381, 14.311], [2.117, 3.44, 14.311], [-2.058, 3.44, 14.311], [1.062, 7.866, 14.809], [1.062, 1.962, 14.809], [-3.166, 4.91, 14.785], [1.008, 4.91, 14.785], [-1.117, 7.868, 15.764], [-1.117, 1.965, 15.764], [2.99, 4.91, 15.752], [-1.185, 4.91, 15.752], [1.031, 7.863, 16.621], [1.031, 1.959, 16.621], [1.004, 4.91, 16.616], [-3.171, 4.91, 16.616], [-2.022, 6.386, 17.108], [2.152, 3.437, 17.11], [2.152, 6.386, 17.108], [-2.022, 3.437, 17.11], [0.145, 0.491, 17.995], [0.144, 3.427, 17.998], [0.145, 6.395, 17.995], [0.144, 9.33, 17.998], [-2.04, 6.383, 18.918], [2.133, 3.437, 18.919], [2.134, 6.383, 18.918], [-2.041, 3.437, 18.919], [1.003, 1.955, 19.379], [1.003, 4.914, 19.377], [1.003, 7.859, 19.379], [-3.171, 4.914, 19.377], [-1.182, 7.868, 20.3], [2.992, 4.903, 20.301], [-1.182, 1.965, 20.3], [-1.182, 4.903, 20.301], [0.985, 1.957, 21.19], [0.985, 4.913, 21.185], [0.985, 7.86, 21.19], [-3.19, 4.913, 21.185]]}}, {"contact_face": "(011)", "contact_strains_percent": [2.9, 1.8], "area_angstrom2": 73.9, "formula": "B70In39P40Ru41", "electron_barrier_eV": 0.04, "hole_barrier_eV": 1.3, "interface_energy_J_per_m2": 1.35, "rough_electron_barriers_at_the_semiconductors_upper_and_lower_faces_from_the_field_in_its_middle_eV": [0.16, -0.08], "k_mesh": [4, 2, 1], "largest_force_eV_per_angstrom": 0.084, "relaxation_settled": true, "thickest_mixed_layer_angstrom": 0.6, "contact_atoms": 111, "contact_atoms_over_3.6_angstrom_from_the_semiconductors": 71, "structure_from_the_learned_potential": {"lattice_angstrom": [[0.0, 5.904, 0.0], [-12.523, 0.0, 0.0], [-4.882, 1.774, 41.356]], "species": ["Ru", "Ru", "Ru", "Ru", "B", "B", "B", "B", "B", "B", "B", "B", "B", "B", "B", "B", "B", "B", "B", "B", "Ru", "Ru", "Ru", "Ru", "Ru", "Ru", "Ru", "Ru", "B", "B", "B", "P", "In", "P", "In", "P", "P", "In", "In", "P", "P", "In", "P", "In", "P", "P", "In", "In", "In", "P", "In", "In", "In", "P", "P", "P", "In", "In", "In", "P", "P", "P", "In", "In", "In", "P", "P", "P", "In", "In", "In", "P", "P", "P", "In", "In", "In", "P", "P", "P", "In", "In", "In", "P", "P", "P", "In", "In", "P", "P", "P", "In", "In", "In", "P", "P", "In", "P", "In", "P", "P", "In", "P", "In", "In", "In", "In", "Ru", "P", "P", "P", "B", "B", "B", "Ru", "Ru", "Ru", "Ru", "Ru", "Ru", "Ru", "Ru", "B", "B", "B", "B", "B", "B", "B", "B", "B", "B", "B", "B", "B", "B", "B", "B", "Ru", "Ru", "Ru", "Ru", "Ru", "Ru", "Ru", "Ru", "B", "B", "B", "B", "B", "B", "B", "B", "B", "B", "B", "B", "B", "B", "B", "B", "Ru", "Ru", "Ru", "Ru", "Ru", "Ru", "Ru", "Ru", "B", "B", "B", "B", "B", "B", "B", "B", "B", "B", "B", "B", "B", "B", "B", "B", "Ru", "Ru", "Ru", "Ru"], "cartesian_positions_angstrom": [[-3.78, 3.196, -16.442], [-3.785, 0.262, -16.442], [-10.019, 0.264, -16.425], [-10.031, 3.216, -16.417], [-5.41, 1.735, -16.173], [-5.434, 4.688, -16.17], [-11.663, 1.727, -16.121], [-11.655, 4.687, -16.115], [-1.675, 0.239, -15.527], [-7.932, 3.248, -15.497], [-1.677, 3.202, -15.483], [-7.937, 0.236, -15.473], [-6.815, 1.746, -15.031], [-0.568, 1.712, -14.96], [-0.555, 4.673, -14.945], [-6.824, 4.698, -14.941], [-9.308, 3.212, -14.242], [-3.165, 0.281, -14.243], [-9.34, 0.28, -14.226], [-3.177, 3.16, -14.195], [-4.665, 4.674, -14.152], [-10.953, 1.748, -14.057], [-4.739, 1.732, -14.065], [-10.906, 4.686, -14.049], [-7.241, 3.118, -13.494], [-1.166, 0.229, -13.48], [-7.233, 0.39, -13.47], [-1.144, 3.137, -13.419], [-2.686, 4.664, -13.386], [-2.79, 1.711, -13.139], [-8.926, 1.748, -13.113], [-11.573, 3.297, -12.345], [-8.859, 4.742, -12.029], [-5.965, 1.845, -11.944], [-4.954, 5.341, -11.694], [-10.204, 1.771, -11.553], [-1.906, 1.61, -11.493], [-12.046, 5.844, -11.401], [-6.233, 2.86, -9.512], [-8.31, 4.42, -9.475], [-4.211, 4.482, -9.419], [-2.062, 3.077, -9.423], [-12.432, 4.462, -9.291], [-10.343, 2.974, -9.148], [-6.265, 1.484, -7.358], [-2.11, 1.534, -7.354], [-8.301, 5.86, -7.326], [-4.182, 0.027, -7.29], [-0.049, 0.041, -7.241], [-10.414, 1.382, -7.232], [-10.436, 2.952, -5.218], [-6.262, 2.952, -5.218], [-2.087, 2.952, -5.218], [0.0, 4.428, -5.218], [-8.349, 4.428, -5.218], [-4.174, 4.428, -5.218], [-8.349, 0.0, -3.131], [-4.174, 0.0, -3.131], [0.0, 0.0, -3.131], [-10.436, 1.476, -3.131], [-6.262, 1.476, -3.131], [-2.087, 1.476, -3.131], [-6.262, 2.952, -1.044], [-2.087, 2.952, -1.044], [-10.436, 2.952, -1.044], [-8.349, 4.428, -1.044], [-4.174, 4.428, -1.044], [0.0, 4.428, -1.044], [-4.174, 0.0, 1.044], [0.0, 0.0, 1.044], [-8.349, 0.0, 1.044], [-6.262, 1.476, 1.044], [-2.087, 1.476, 1.044], [-10.436, 1.476, 1.044], [-2.087, 2.952, 3.131], [-10.436, 2.952, 3.131], [-6.262, 2.952, 3.131], [-4.174, 4.428, 3.131], [0.0, 4.428, 3.131], [-8.349, 4.428, 3.131], [0.0, 0.0, 5.218], [-8.349, 0.0, 5.218], [-4.174, 0.0, 5.218], [-2.087, 1.476, 5.218], [-10.436, 1.476, 5.218], [-6.262, 1.476, 5.218], [-10.429, 2.952, 7.281], [-2.103, 2.939, 7.293], [-8.344, 4.433, 7.299], [-0.006, 4.39, 7.303], [-4.182, 4.432, 7.316], [-6.267, 2.952, 7.324], [-4.232, 0.083, 9.334], [-8.281, 0.041, 9.346], [-10.447, 1.409, 9.34], [-2.055, 1.413, 9.365], [-12.486, 5.789, 9.413], [-6.27, 1.587, 9.527], [-10.452, 2.941, 11.317], [-8.384, 4.445, 11.362], [-4.264, 4.47, 11.376], [-2.208, 2.97, 11.383], [-0.13, 4.528, 11.731], [-6.311, 2.95, 11.799], [-0.272, 0.985, 12.852], [-9.48, 5.324, 13.483], [-3.524, 5.235, 13.63], [-11.646, 3.372, 13.738], [-2.936, 2.03, 13.82], [-9.494, 2.219, 13.89], [-6.201, 2.093, 14.434], [0.004, 4.931, 15.082], [-12.496, 2.017, 15.137], [-6.365, 5.011, 15.26], [-1.597, 0.59, 15.289], [-1.59, 3.438, 15.314], [-7.917, 3.463, 15.334], [-7.858, 0.65, 15.338], [-4.256, 2.051, 15.84], [-10.509, 2.041, 15.978], [-10.507, 4.968, 15.978], [-4.365, 4.993, 16.038], [-12.082, 0.52, 16.077], [-5.847, 3.505, 16.083], [-5.823, 0.592, 16.119], [-12.096, 3.513, 16.139], [-2.157, 4.971, 16.819], [-8.384, 5.004, 16.833], [-2.168, 2.029, 16.847], [-8.403, 2.046, 16.876], [-1.032, 0.536, 17.358], [-7.279, 3.513, 17.371], [-7.276, 0.583, 17.379], [-1.036, 3.514, 17.373], [-3.557, 2.031, 18.003], [-9.8, 4.989, 18.019], [-3.539, 4.984, 18.037], [-9.81, 2.035, 18.046], [-11.436, 0.551, 18.298], [-5.187, 3.488, 18.32], [-5.186, 0.574, 18.323], [-11.446, 3.508, 18.327], [-1.545, 2.029, 18.903], [-7.798, 2.045, 18.922], [-1.539, 4.982, 18.911], [-7.796, 4.996, 18.908], [-3.184, 0.56, 19.17], [-9.441, 0.558, 19.175], [-3.183, 3.505, 19.168], [-9.444, 3.519, 19.175], [-11.956, 2.029, 19.846], [-5.688, 2.034, 19.869], [-11.953, 4.986, 19.85], [-5.686, 4.985, 19.852], [-10.863, 0.557, 20.365], [-4.594, 0.56, 20.379], [-10.859, 3.509, 20.377], [-4.595, 3.504, 20.376], [-0.84, 2.032, 21.046], [-7.094, 2.032, 21.062], [-0.84, 4.985, 21.048], [-7.091, 4.985, 21.052], [-8.732, 0.554, 21.309], [-2.477, 0.558, 21.314], [-8.731, 3.509, 21.307], [-2.478, 3.507, 21.314], [-11.369, 2.035, 21.915], [-5.101, 2.035, 21.935], [-11.369, 4.988, 21.919], [-5.097, 4.985, 21.925], [-0.485, 0.559, 22.176], [-6.74, 0.556, 22.187], [-0.486, 3.51, 22.17], [-6.738, 3.512, 22.185], [-9.241, 2.031, 22.853], [-2.981, 2.033, 22.869], [-9.241, 4.982, 22.856], [-2.98, 4.984, 22.872], [-8.15, 0.55, 23.383], [-1.891, 0.557, 23.386], [-8.15, 3.506, 23.376], [-1.89, 3.511, 23.386], [-10.665, 2.031, 24.045], [-4.384, 2.026, 24.08], [-10.664, 4.988, 24.048], [-4.388, 4.982, 24.076], [-6.028, 0.544, 24.324], [-12.306, 0.563, 24.307], [-6.033, 3.505, 24.328], [-12.303, 3.511, 24.301]]}, "structure_relaxed_in_r2scan": {"lattice_angstrom": [[0.0, 5.904, 0.0], [-12.523, 0.0, 0.0], [-4.86, 1.775, 41.341]], "species": ["Ru", "Ru", "Ru", "Ru", "B", "B", "B", "B", "B", "B", "B", "B", "B", "B", "B", "B", "B", "B", "B", "B", "Ru", "Ru", "Ru", "Ru", "Ru", "Ru", "Ru", "Ru", "B", "B", "B", "P", "In", "P", "In", "P", "P", "In", "In", "P", "P", "In", "P", "In", "P", "P", "In", "In", "In", "P", "In", "In", "In", "P", "P", "P", "In", "In", "In", "P", "P", "P", "In", "In", "In", "P", "P", "P", "In", "In", "In", "P", "P", "P", "In", "In", "In", "P", "P", "P", "In", "In", "In", "P", "P", "P", "In", "In", "P", "P", "P", "In", "In", "In", "P", "P", "In", "P", "In", "P", "P", "In", "P", "In", "In", "In", "In", "Ru", "P", "P", "P", "B", "B", "B", "Ru", "Ru", "Ru", "Ru", "Ru", "Ru", "Ru", "Ru", "B", "B", "B", "B", "B", "B", "B", "B", "B", "B", "B", "B", "B", "B", "B", "B", "Ru", "Ru", "Ru", "Ru", "Ru", "Ru", "Ru", "Ru", "B", "B", "B", "B", "B", "B", "B", "B", "B", "B", "B", "B", "B", "B", "B", "B", "Ru", "Ru", "Ru", "Ru", "Ru", "Ru", "Ru", "Ru", "B", "B", "B", "B", "B", "B", "B", "B", "B", "B", "B", "B", "B", "B", "B", "B", "Ru", "Ru", "Ru", "Ru"], "cartesian_positions_angstrom": [[-3.799, 3.188, -16.438], [-3.804, 0.286, -16.437], [-10.023, 0.262, -16.413], [-10.064, 3.206, -16.4], [-5.43, 1.745, -16.156], [-5.449, 4.693, -16.177], [-11.666, 1.728, -16.12], [-11.661, 4.694, -16.106], [-1.696, 0.248, -15.513], [-7.953, 3.264, -15.479], [-1.697, 3.199, -15.498], [-7.947, 0.252, -15.455], [-6.821, 1.757, -15.01], [-0.58, 1.695, -14.952], [-0.575, 4.686, -14.937], [-6.841, 4.707, -14.929], [-9.331, 3.218, -14.21], [-3.208, 0.289, -14.191], [-9.363, 0.287, -14.188], [-3.199, 3.163, -14.182], [-4.649, 4.679, -14.216], [-10.979, 1.749, -14.057], [-4.767, 1.748, -14.067], [-10.968, 4.696, -14.013], [-7.265, 3.152, -13.473], [-1.173, 0.254, -13.473], [-7.246, 0.387, -13.44], [-1.131, 3.138, -13.448], [-2.672, 4.66, -13.434], [-2.841, 1.713, -13.122], [-8.956, 1.747, -13.066], [-11.566, 3.247, -12.354], [-8.858, 4.771, -11.985], [-6.003, 1.893, -11.963], [-5.207, 5.214, -11.755], [-10.144, 1.757, -11.471], [-1.847, 1.672, -11.55], [-11.951, 5.83, -11.481], [-6.181, 2.806, -9.483], [-8.252, 4.405, -9.444], [-4.214, 4.477, -9.486], [-2.05, 3.083, -9.435], [-12.401, 4.461, -9.348], [-10.305, 2.995, -9.118], [-6.252, 1.463, -7.32], [-2.098, 1.531, -7.358], [-8.297, 5.855, -7.336], [-4.17, -0.001, -7.334], [-0.034, 0.026, -7.279], [-10.408, 1.383, -7.214], [-10.436, 2.952, -5.218], [-6.262, 2.952, -5.218], [-2.087, 2.952, -5.218], [0.0, 4.428, -5.218], [-8.349, 4.428, -5.218], [-4.174, 4.428, -5.218], [-8.349, 0.0, -3.131], [-4.174, 0.0, -3.131], [0.0, 0.0, -3.131], [-10.436, 1.476, -3.131], [-6.262, 1.476, -3.131], [-2.087, 1.476, -3.131], [-6.262, 2.952, -1.044], [-2.087, 2.952, -1.044], [-10.436, 2.952, -1.044], [-8.349, 4.428, -1.044], [-4.174, 4.428, -1.044], [0.0, 4.428, -1.044], [-4.174, 0.0, 1.044], [0.0, 0.0, 1.044], [-8.349, 0.0, 1.044], [-6.262, 1.476, 1.044], [-2.087, 1.476, 1.044], [-10.436, 1.476, 1.044], [-2.087, 2.952, 3.131], [-10.436, 2.952, 3.131], [-6.262, 2.952, 3.131], [-4.174, 4.428, 3.131], [0.0, 4.428, 3.131], [-8.349, 4.428, 3.131], [0.0, 0.0, 5.218], [-8.349, 0.0, 5.218], [-4.174, 0.0, 5.218], [-2.087, 1.476, 5.218], [-10.436, 1.476, 5.218], [-6.262, 1.476, 5.218], [-10.423, 2.954, 7.3], [-2.093, 2.946, 7.292], [-8.335, 4.432, 7.29], [0.003, 4.397, 7.296], [-4.181, 4.431, 7.312], [-6.258, 2.944, 7.346], [-4.215, 0.063, 9.369], [-8.28, 0.03, 9.359], [-10.437, 1.41, 9.348], [-2.043, 1.395, 9.309], [-12.47, 5.782, 9.437], [-6.26, 1.568, 9.526], [-10.449, 2.897, 11.376], [-8.373, 4.396, 11.348], [-4.21, 4.438, 11.412], [-2.144, 2.93, 11.354], [-0.107, 4.544, 11.748], [-6.278, 2.932, 11.819], [-0.36, 1.035, 12.8], [-9.409, 5.252, 13.512], [-3.493, 5.176, 13.686], [-11.666, 3.411, 13.793], [-2.928, 2.048, 13.858], [-9.434, 2.229, 13.936], [-6.217, 2.075, 14.424], [-0.031, 4.947, 15.071], [-12.522, 2.021, 15.112], [-6.384, 5.009, 15.283], [-1.63, 0.58, 15.306], [-1.639, 3.466, 15.332], [-7.922, 3.487, 15.347], [-7.88, 0.648, 15.344], [-4.244, 2.049, 15.874], [-10.531, 2.049, 15.993], [-10.556, 4.99, 15.994], [-4.388, 5.003, 16.117], [-12.096, 0.533, 16.06], [-5.845, 3.507, 16.069], [-5.834, 0.594, 16.107], [-12.11, 3.517, 16.111], [-2.176, 4.981, 16.826], [-8.398, 5.01, 16.835], [-2.184, 2.037, 16.846], [-8.428, 2.04, 16.877], [-1.039, 0.536, 17.374], [-7.282, 3.512, 17.388], [-7.287, 0.592, 17.389], [-1.042, 3.527, 17.384], [-3.569, 2.035, 18.006], [-9.818, 4.987, 18.027], [-3.55, 4.988, 18.07], [-9.83, 2.045, 18.053], [-11.441, 0.554, 18.291], [-5.185, 3.482, 18.323], [-5.19, 0.589, 18.331], [-11.455, 3.523, 18.333], [-1.548, 2.027, 18.909], [-7.813, 2.046, 18.927], [-1.542, 4.988, 18.928], [-7.81, 5.0, 18.921], [-3.175, 0.567, 19.164], [-9.436, 0.561, 19.167], [-3.169, 3.503, 19.163], [-9.44, 3.524, 19.166], [-11.951, 2.038, 19.834], [-5.692, 2.038, 19.872], [-11.949, 4.992, 19.848], [-5.68, 4.989, 19.838], [-10.872, 0.563, 20.366], [-4.601, 0.565, 20.384], [-10.868, 3.516, 20.381], [-4.602, 3.506, 20.379], [-0.85, 2.037, 21.053], [-7.109, 2.036, 21.071], [-0.856, 4.992, 21.06], [-7.1, 4.99, 21.055], [-8.731, 0.562, 21.313], [-2.476, 0.566, 21.317], [-8.728, 3.513, 21.306], [-2.478, 3.512, 21.32], [-11.371, 2.041, 21.911], [-5.106, 2.032, 21.936], [-11.384, 4.991, 21.92], [-5.103, 4.987, 21.922], [-0.476, 0.566, 22.172], [-6.733, 0.558, 22.186], [-0.478, 3.513, 22.17], [-6.728, 3.514, 22.176], [-9.239, 2.04, 22.848], [-2.974, 2.036, 22.861], [-9.239, 4.987, 22.848], [-2.979, 4.989, 22.871], [-8.158, 0.556, 23.396], [-1.897, 0.557, 23.398], [-8.15, 3.511, 23.374], [-1.889, 3.517, 23.396], [-10.679, 2.046, 24.054], [-4.382, 2.028, 24.089], [-10.675, 4.991, 24.056], [-4.397, 4.987, 24.087], [-6.02, 0.554, 24.318], [-12.305, 0.58, 24.299], [-6.018, 3.506, 24.321], [-12.301, 3.524, 24.301]]}}], "notes_on_the_results": {"notes": ["at electron barriers under 0.09 eV the Fermi level is inside r²SCAN's own conduction band, whose electrons may hold the barrier up", "the search could add or remove atoms at the chemical potentials given, as if from a reservoir, and the interface energy includes what that gained; had the two crystals been their only source, with pure elements left over, the same cells would give 1.51 J/m², or less if those elements reacted in turn"]}, "run_times": ["structure search with the learned potential PET-MAD, 5 runs (116 to 260 atoms): 905 to 1,803 s each on 16 vCPUs (AMD EPYC).", "r²SCAN relaxation in our DFT code, 2 runs (116 to 190 atoms): 93 to 499 s each on 16 vCPUs (AMD EPYC, Intel Xeon).", "r²SCAN single point in our DFT code (116 atoms): 355 s on 16 vCPUs (Intel Xeon).", "r²SCAN single point in our DFT code (190 atoms): 117 s on 16 vCPUs (AMD EPYC)."]}